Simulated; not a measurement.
{"formula": "La6Ru2Zn", "space_group": "C2/m", "property": "orbital make-up of the electronic states", "method": {"name": "r²SCAN, with Löwdin's projections of the states", "program": "our DFT code", "known_error": "In our tests on 61 crystals, our DFT code and VASP agreed within 0.05 eV on a centre and 1 point on a share nine times in ten, but another choice of orbitals often changes a share by 10 to 60% of itself, and typically moves a centre by 0.1 eV, or by 0.3 for an early metal's d and 0.7 for a metal's p."}, "notes": ["Our DFT code projects the states on free atoms' orbitals, made orthogonal by Löwdin's method, and our own script averages over energy, so counts and shares are approximate.", "A shell's centre is the mean energy of the middle 80% of its filled states, over all its element's atoms, and its marks are the means around their 10% and 90% points. Its count includes its share of the bonds, so a formally empty shell has one too.", "In our tests against measurement (in arXiv:1505.05245 and arXiv:2007.11150), r²SCAN put the d states of Zn and Cd 1.6 to 3.2 eV too high.", "Energies are from the Fermi level, and states are counted down to −12 eV, or −17 for La 5d and Zn 3d. A shell may have gaps between its marks, so its centre is a mean and needn't be a level. Weight in a distant band can pull a mark far out, and the centre too.", "Densities of states are of both spins, and are converged to about 5%, except beside narrow peaks and in dips. Those at the Fermi level are averaged over about 0.1 eV, so beside a steep edge they take in its tail.", "The rest of the states lies in shells that aren't named, such as most elements' outer s, or in no orbital, as between the atoms. Most metals' empty p shells aren't projected on, so their neighbours' counts and shares take in part of that weight.", "The d shell of La is wide enough to take in part of the neighbours' states, so its weight in the filled states and at the Fermi level can be too high.", "The f shell of La is empty in the free atom, so its count is mixed in from other states, and its weight in the filled states and at the Fermi level depends much on the projection."], "structure": {"cell": {"a": 10.468, "b": 5.306, "c": 9.23, "beta": 99.49}, "sites": [["La", "4i", 0.0648, 0, 0.3424], ["La", "4i", 0.3089, 0, 0.8861], ["La", "4i", 0.3822, 0, 0.3368], ["Ru", "4i", 0.2732, 0, 0.6207], ["Zn", "2a", 0, 0, 0]], "relaxed_in": "r²SCAN", "starting_structure": "a calculated one from the Alexandria database"}, "values": {"filled_shells": {"La 5d": {"electrons_per_atom": 2.4, "centre_eV": -1.56, "lower_mark_eV": -3.2, "upper_mark_eV": -0.3}, "La 4f": {"electrons_per_atom": 0.2, "centre_eV": -1.44, "lower_mark_eV": -2.8, "upper_mark_eV": -0.2}, "Ru 4d": {"electrons_per_atom": 7.3, "centre_eV": -2.16, "lower_mark_eV": -2.9, "upper_mark_eV": -1.2}, "Zn 3d": {"electrons_per_atom": 10.0, "centre_eV": -7.14, "lower_mark_eV": -7.2, "upper_mark_eV": -7.1}}, "states_at_the_fermi_level_per_eV_per_atom": 0.88, "mean_states_per_eV_per_atom_in_ranges_from_the_fermi_level": {"−1.5 to 0 eV": 0.87, "−0.3 to 0 eV": 0.95, "0 to 0.3 eV": 1.02, "0 to 1.5 eV": 0.96}, "shares_at_the_fermi_level_percent": {"La 5d": 61, "Ru 4d": 12, "La 4f": 8, "the rest": 18}, "states_at_the_fermi_level_per_eV_per_atom_of_its_element": {"La 5d": 0.81, "La 4f": 0.1, "Ru 4d": 0.48, "Zn 3d": 0.01}}, "ground_state": {"method": "r²SCAN", "program": "our DFT code", "energy_above_hull_meV_per_atom": 56, "magnetic_order": "none"}, "notes_on_the_results": {"notes": ["Within 1.5 eV of the Fermi level the density of states, per eV and atom and averaged over about 0.1 eV, is highest (1.45) at the upper end of that range. Within 1.5 eV of the Fermi level it is lowest (0.71) at −0.75 eV."]}, "run_times": {"this_property": ["Our DFT code, r²SCAN single point with density of states (9 atoms, 256 k-points, 1,568-point k-mesh for the density of states): 59 s on 16 vCPUs (AMD EPYC)."]}}